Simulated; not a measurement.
{"formula": "Er2MgSe4", "space_group": "Fd-3m", "property": "self-trapping of a carrier as a small polaron", "of": {"carrier": "hole"}, "method": {"name": "r²SCAN+rVV10 supercell at one k-point, searched from several distortions in PBEsol, with the carrier's self-interaction avoided by taking its energy from an orbital of the distorted, neutral cell and its forces from a run with a twentieth of it, and corrected for the cell's size", "program": "VASP 6.6.1, with our DFT code for the permittivities, and pydefect 0.10.1 for the correction", "known_error": "In 34 cases in oxides and halides, of which only three were free holes, it agreed with measurement on whether a carrier traps itself."}, "notes": ["The remaining notes are on the crystal's structure and ground state.", "Er is calculated as trivalent, with its 4f electrons held in the core, so their moment and levels are left out. Its PAW file is pslibrary's, regenerated with an added f projector that was set by agreement with VASP.", "The gap in r²SCAN+rVV10 is typically 20 to 30% too narrow, by our tests."], "caution": "The crystal's structure or ground state is in some doubt; see the notes after the results.", "values": {"trapping_energy_eV": 0.0}, "structure": {"origin_choice": 2, "cell": {"a": 11.488}, "sites": [["Er", "16c", 0, 0, 0], ["Mg", "8b", 0.375, 0.375, 0.375], ["Se", "32e", 0.2452, 0.2452, 0.2452]], "relaxed_in": "r²SCAN+rVV10", "starting_structure": "a calculated one from the Materials Project"}, "ground_state": {"method": "r²SCAN+rVV10", "program": "our DFT code", "energy_above_hull_meV_per_atom": 4, "magnetic_order_without_4f_moments": "none"}, "notes_on_the_results": {"notes": ["The supercell has 56 atoms, and its images lie 11.5 Å apart. In that cell, at one mean-value k-point, away from Γ, VASP relaxed three starting distortions with PBEsol, and then with r²SCAN+rVV10 the lowest that stayed localised and the likeliest that didn't. In r²SCAN+rVV10, at that k-point, the undistorted cell's highest filled orbital is 87% on Se and 13% on Er, counting only what lies within spheres about the atoms.", "No self-trapped hole was found. Held on a pair of Se that were 4.06 Å apart, it costs 0.29 eV more than a free hole at the valence-band top, and is on the verge of spreading out. So the trapping energy is given as 0. A large polaron, wider than the cell, isn't ruled out.", "A starting distortion around a single atom was calculated for Se, and for no other element. The 4f shell of Er is frozen, so the hole can't go into it here. If it does in the real crystal, it is trapped more deeply.", "The remaining notes are on the crystal's structure and ground state.", "Learned potentials relaxed some other structures of this formula and put them higher, and DFT didn't calculate them, so one may still be lower."]}, "run_times": {"this_property": ["Our DFT code, r²SCAN single point, 2 runs (14 atoms): 7 s (3×3×3 k-mesh) and 19 s (5×5×5 k-mesh) on 4 vCPUs.", "Our DFT code, r²SCAN single point with band energies, 2 runs (14 atoms, 3×3×3 k-mesh): 10 s (bands at 2 k-points) and 14 s (bands at 22 k-points) on 4 vCPUs.", "Our DFT code, r²SCAN DFPT Γ-point phonons, permittivity and Born charges with their ground state (14 atoms, 4×4×4 k-mesh, 6×6×6 k-mesh for the field's response in a reduced basis): 4.2 min on 16 vCPUs (AMD EPYC).", "pydefect, finite-size charge corrections, 5 runs: 2 to 3 s each on 4 vCPUs (Intel Xeon), summing to 11 s."]}}